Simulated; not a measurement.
{"formula": "MgIn2Se4", "space_group": "P-1", "property": "relaxed structure and formation energy", "method": {"name": "r²SCAN+rVV10", "program": "dft", "known_error": "On layered crystals in our tests, it missed measured formation enthalpies by 0.08 eV per atom and volumes by 1.9% on average. Its competing phases and elements may have used any of our builds. Put on one zero, their energies agreed within 0.13 meV per atom in nine of ten, but about one magnetic run in fifty ended in another state."}, "notes": ["A learned potential took the relaxation's first steps, and DFT finished it. No distortion of lower symmetry was looked for, except any that an order of spins or orbitals brings, so the crystal may be unstable against one.", "The hull is built from a list of measured and predicted phases of these elements, in the same method. Most of those were relaxed by a learned potential and then loosely by DFT, which in a few left the potential's cell as it was.", "A label such as Mg1 counts that element's sites, in the structure's order.", "The formation energy is relative to hcp Mg, fcc In and trigonal Se.", "The relaxed crystal is itself among the listed phases, one from the Materials Project.", "The gap in r²SCAN+rVV10 is typically 20 to 30% too narrow, by our tests."], "structure": {"cell": {"a": 7.057, "b": 8.151, "c": 13.489, "alpha": 81.2, "beta": 84.95, "gamma": 89.98}, "sites": [["Mg", "2i", 0.1322, 0.1986, 0.2014], ["Mg", "2i", 0.2491, 0.374, 0.499], ["In", "2i", 0.1393, 0.6992, 0.2029], ["In", "2i", 0.2393, 0.8762, 0.5002], ["In", "2i", 0.3706, 0.0465, 0.7993], ["In", "2i", 0.3702, 0.5559, 0.7954], ["Se", "2i", 0.0991, 0.6473, 0.395], ["Se", "2i", 0.1057, 0.1551, 0.3922], ["Se", "2i", 0.1842, 0.779, 0.8811], ["Se", "2i", 0.1861, 0.2811, 0.8799], ["Se", "2i", 0.3109, 0.9724, 0.1181], ["Se", "2i", 0.3127, 0.4677, 0.1198], ["Se", "2i", 0.3987, 0.598, 0.603], ["Se", "2i", 0.401, 0.1011, 0.6057]], "relaxed_in": "r²SCAN+rVV10", "before_relaxation": {"source": "a calculated one from the Alexandria database", "space_group": "P-1", "cell": {"a": 7.164, "b": 8.261, "c": 14.038, "alpha": 81.25, "beta": 85.16, "gamma": 89.99}, "sites": [["Mg", "2i", 0.1294, 0.1984, 0.2104], ["Mg", "2i", 0.2484, 0.374, 0.499], ["In", "2i", 0.1368, 0.6984, 0.2116], ["In", "2i", 0.2389, 0.8761, 0.5003], ["In", "2i", 0.3731, 0.0473, 0.7902], ["In", "2i", 0.3728, 0.5567, 0.7865], ["Se", "2i", 0.0976, 0.646, 0.3989], ["Se", "2i", 0.105, 0.1555, 0.396], ["Se", "2i", 0.1871, 0.7799, 0.87], ["Se", "2i", 0.189, 0.282, 0.8691], ["Se", "2i", 0.3078, 0.972, 0.1295], ["Se", "2i", 0.3098, 0.4666, 0.1307], ["Se", "2i", 0.4006, 0.5978, 0.5989], ["Se", "2i", 0.4019, 0.1023, 0.6016]]}}, "values": {"formation_energy_eV_per_atom": -0.918, "energy_above_hull_meV_per_atom": 0, "cohesive_energy_eV_per_atom": 3.48, "band_gap_eV": 1.42, "gap_is_direct": false, "least_direct_gap_eV": 1.55, "density_g_per_cm3": 4.96, "volume_Å3_per_atom": 27.27, "magnetic_order": "none", "dimensions_of_bonding": 2, "is_polar": false, "nearest_neighbours_Å": {"Mg–Se": 2.53, "In–Se": 2.55}, "neighbours": {"Mg1": "4 Se (1 at 2.53, 1 at 2.57 and 2 at 2.58 Å) [MgSe₄ tetrahedron, angles 103 to 116°]", "Mg2": "6 Se (2 at 2.71, 2 at 2.72 and 2 at 2.73 Å) [MgSe₆ octahedron, angles 83 to 97°]", "In1, In3 and In4": "4 Se at 2.55 to 2.64 Å [InSe₄ tetrahedron, angles 102 to 117°]", "In2": "6 Se at 2.71 to 2.79 Å [InSe₆ octahedron, angles 81 to 98°]", "Se1 and Se7": "2 In at 2.55 to 2.76 Å and 2 Mg at 2.71 to 2.73 Å", "Se2": "2 Mg at 2.53 and 2.71 Å and 2 In at 2.71 and 2.72 Å", "Se3, Se5 and Se6": "1 Mg at 2.57 to 2.58 Å and 2 In at 2.59 to 2.60 Å", "Se4": "3 In (2 at 2.63 and 1 at 2.64 Å)", "Se8": "3 In (1 at 2.57 and 2 at 2.79 Å) and 1 Mg at 2.73 Å"}, "shortest_distances_of_other_pairs_Å": {"In–In": 3.93}, "lowest_mixture_of_other_formulas": [{"formula": "Mg2In2Se5", "space_group": "P-3m1", "share_of_atoms": 0.643, "formation_energy_eV_per_atom": -1.03, "structure_is_by_analogy": true}, {"formula": "In2Se3", "space_group": "I4_1/amd", "share_of_atoms": 0.357, "formation_energy_eV_per_atom": -0.674, "structure_is_by_analogy": true}], "energy_above_that_mixture_meV_per_atom": -15}, "notes_on_the_results": {"notes": ["Through its 4 Se, Mg1 shares corners with 1 Mg (Mg–Se–Mg 123°) and 8 In. Through its 6 Se, Mg2 shares edges with 2 Mg and 4 In, and corners with 1 Mg (Mg–Se–Mg 123°) and 5 In. Through their 4 Se, In1 and In4 each share corners with 4 Mg and 5 In (In–Se–In 101 to 119°). Through its 6 Se, In2 shares edges with 4 Mg and 2 In, and corners with 2 Mg and 4 In (In–Se–In 119 to 120°). Through its 4 Se, In3 shares corners with 3 Mg and 6 In (In–Se–In 101 to 120°).", "The strongest bonds, judged by their lengths, form layers, and the shortest contact between those is Se–Se at 3.93 Å.", "Another structure of this formula, one from the Materials Project in space group R-3m, lies 4 meV per atom above the crystal, which counts as a tie, and has nearly the same volume.", "No moments survive from a start with parallel spins.", "The band gap is indirect, from a point near k = (−0.17, 0.33, 0.33) to Γ. The least direct gap lies at Γ. Here k is in the reciprocal axes of the conventional cell."]}, "run_times": {"relaxation_and_ground_state": ["The learned potential PET-MAD, first guess at the structure, which DFT may not use (28 atoms): 17 s on 4 vCPUs (AMD EPYC).", "r²SCAN+rVV10 single point (28 atoms, 18 k-points, spin-polarised): 15 s on 16 vCPUs (AMD EPYC).", "r²SCAN+rVV10 relaxation, 2 runs (28 atoms): 21 s (60 k-points, 2 steps) and 26 s (18 k-points, 8 steps) on 16 vCPUs (AMD EPYC).", "r²SCAN+rVV10 single point with band energies, 3 runs (28 atoms, 18 k-points): from 32 s (bands at 30 k-points) to 74 s (bands at 65 k-points) on 16 vCPUs, summing to 2.3 min.", "Together these used 55 vCPU-minutes."]}}